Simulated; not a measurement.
{"material": "amorphous Tb₀.₆P₀.₄O₁.₉ on Ge₇Sn", "family": "amorphous insulators on silicon, germanium and other cubic channels", "design": {"channel": "Ge7Sn", "host": "Tb", "guest": "P", "share": 0.4, "nitrogen": 0}, "what": "one periodic stack of amorphous Tb₀.₆P₀.₄O₁.₉ and Ge₇Sn(001), with two interfaces", "formula": "Sn12Tb28Ge76O103P18", "method": "A stack is periodic, with two abrupt interfaces on Ge₇Sn(001), and has no native oxide, interlayer, hydrogen or fixed charge. The insulator has just enough extra anions to take the electrons of the faces' cut bonds. The channel is an unstrained, ordered cell of eight atoms, and not a random alloy. The insulator was melted and quenched between the faces by the learned potential PET-MAD, with every mass set to 25 u, under restraints that keep the channel whole, its back bonds free of anions, the anions apart and the film unpolarised. Then r²SCAN relaxed it for up to about eight steps at one k-point, with the channel's inner planes held, and lined up the two sides by the potentials at their atoms. The insulator's edges are medians over 6 cells of the glass alone, which PET-MAD quenched and r²SCAN relaxed. They are from PBE0 with 1/ε∞ of exact exchange, in one snapshot of PET-MAD's zero-point and 300 K vibrations. The channel's edges are HSE06's at r²SCAN's lattice, with the valence edge raised as spin–orbit coupling raises r²SCAN's. The code is our DFT code, but for the channel's lattice and spin–orbit shift and the glass's ε∞, which are VASP's.", "check_against_measurements": {"summary": "This method failed its check, against internal photoemission from one group on 12 channels and photoemission from seven groups on silicon. Between channels, a change in the insulator's conduction edge over the channel's valence edge was 0.68 eV off (root mean square), where 0.5 was allowed and predicting no change gives 0.70. A change of insulator was 0.69 eV off for electrons, against 0.64, and 0.87 for holes, against 0.92. Without silica, both were about twice as far off as predicting no change. Against internal photoemission, the conduction edges of insulators other than silica lay 0.5 eV too low on silicon, on average, and 0.5 eV too high on germanium. Barriers for holes were 0.7 eV too high on average, and Al₂O₃'s and HfO₂'s on silicon 0.9 to 2.3 eV too high. Nine of the alloy channels weren't compared, SiGe among them. The channel's gap, which the barrier for electrons subtracts, is unchecked, as are the density, the permittivity and the bonds.", "properties": {}}, "known_limit": "Where our DFT code holds a lanthanide's 4f shell in the core, it uses pslibrary's PAW files with an added f projector. That projector was set by agreement with VASP, so a repeat in VASP isn't wholly independent.", "caveats": ["The potential feels no long-range field, and it sets where the ions near the interface end up, and so the interface's dipole. Melting eight pairs again in r²SCAN moved their mean barriers by up to 0.7 eV, and the standard errors leave that out.", "A stack has a gap if r²SCAN gives it over 0.3 eV at its one k-point. The others are averaged in, and the mean is unsound if they are the majority.", "The learned potential treated Tb as Y. DFT has Tb with its 4f shell in the core, so the edges leave out any 4f levels.", "By our own rule, a cell is partly crystallised if its cations' strongest Bragg peak is over half a perfect crystal's. Glassy ones have 0.15 to 0.4 of it, and some lie between.", "The hybrid's gaps of these glasses can miss those of real films by about 2 eV either way. Silica's is 9.9 eV against a measured 8.9 (Afanas'ev and Stesmans, 2000)."], "caution": "Some of these results are doubtful; see the notes after them.", "this_stack": {"electron_barrier_ev": 4.012, "hole_barrier_ev": 3.249, "r2scan_gap_at_one_k_point_ev": 0.576}, "mean_of_all_stacks": {"electron_barrier_ev": 3.927, "hole_barrier_ev": 3.334, "percent_with_a_gap": 70.0}, "partly_crystallised": false, "strongest_bragg_peak_of_the_cations": 0.221, "mean_atom_of_the_channel_faces": {"bonds_to_insulator_anions": 2.125, "bonds_to_insulator_cations": 0.0, "bonds_along_the_face": 0.0, "share_with_under_four_bonds": 0.0}, "largest_force_left_ev_angstrom": 0.117, "quench_ps": 13.8, "structure_from_learned_potential": {"lattice_angstrom": [[11.592, 0.0, 0.0], [0.0, 11.592, 0.0], [0.0, 0.0, 32.683]], "sites_fractional": [["Ge", 0.0536, 0.9888, 0.451], ["Ge", 0.2143, 0.236, 0.4458], ["Ge", 0.0352, 0.5292, 0.4527], ["Ge", 0.2755, 0.7131, 0.4657], ["Ge", 0.5434, 0.0149, 0.4418], ["Ge", 0.7474, 0.2449, 0.4372], ["Ge", 0.542, 0.5228, 0.4491], ["Ge", 0.7264, 0.7545, 0.4424], ["Ge", 0.117, 0.379, 0.4017], ["Sn", 0.3765, 0.1284, 0.4043], ["Ge", 0.1551, 0.8501, 0.4021], ["Sn", 0.38, 0.621, 0.403], ["Ge", 0.6313, 0.3834, 0.3973], ["Sn", 0.8971, 0.1045, 0.405], ["Ge", 0.6283, 0.8771, 0.3927], ["Sn", 0.8797, 0.6289, 0.4043], ["Ge", 0.0005, 0.2527, 0.356], ["Ge", 0.2486, 0.9963, 0.3567], ["Ge", 0.0071, 0.7588, 0.3566], ["Ge", 0.2452, 0.4946, 0.3564], ["Ge", 0.5031, 0.257, 0.3559], ["Ge", 0.7555, 0.0014, 0.3537], ["Ge", 0.4993, 0.7535, 0.3539], ["Ge", 0.755, 0.5017, 0.3545], ["Ge", 0.125, 0.125, 0.3118], ["Ge", 0.375, 0.375, 0.3118], ["Ge", 0.125, 0.625, 0.3118], ["Ge", 0.375, 0.875, 0.3118], ["Ge", 0.625, 0.125, 0.3118], ["Ge", 0.875, 0.375, 0.3118], ["Ge", 0.625, 0.625, 0.3118], ["Ge", 0.875, 0.875, 0.3118], ["Ge", 0.0041, 0.9959, 0.2689], ["Ge", 0.2459, 0.2541, 0.2689], ["Ge", 0.0041, 0.4959, 0.2689], ["Ge", 0.2459, 0.7541, 0.2689], ["Ge", 0.5041, 0.9959, 0.2689], ["Ge", 0.7459, 0.2541, 0.2689], ["Ge", 0.5041, 0.4959, 0.2689], ["Ge", 0.7459, 0.7541, 0.2689], ["Ge", 0.125, 0.375, 0.2231], ["Sn", 0.375, 0.125, 0.2231], ["Ge", 0.125, 0.875, 0.2231], ["Sn", 0.375, 0.625, 0.2231], ["Ge", 0.625, 0.375, 0.2231], ["Sn", 0.875, 0.125, 0.2231], ["Ge", 0.625, 0.875, 0.2231], ["Sn", 0.875, 0.625, 0.2231], ["Ge", 0.0041, 0.2541, 0.1773], ["Ge", 0.2459, 0.9959, 0.1773], ["Ge", 0.0041, 0.7541, 0.1773], ["Ge", 0.2459, 0.4959, 0.1773], ["Ge", 0.5041, 0.2541, 0.1773], ["Ge", 0.7459, 0.9959, 0.1773], ["Ge", 0.5041, 0.7541, 0.1773], ["Ge", 0.7459, 0.4959, 0.1773], ["Ge", 0.125, 0.125, 0.1345], ["Ge", 0.375, 0.375, 0.1345], ["Ge", 0.125, 0.625, 0.1345], ["Ge", 0.375, 0.875, 0.1345], ["Ge", 0.625, 0.125, 0.1345], ["Ge", 0.875, 0.375, 0.1345], ["Ge", 0.625, 0.625, 0.1345], ["Ge", 0.875, 0.875, 0.1345], ["Ge", 0.0024, 0.9966, 0.0896], ["Ge", 0.2442, 0.2584, 0.0893], ["Ge", 0.9938, 0.4974, 0.0893], ["Ge", 0.2573, 0.7474, 0.0886], ["Ge", 0.495, 0.0014, 0.0913], ["Ge", 0.7569, 0.2482, 0.0907], ["Ge", 0.5056, 0.4938, 0.0881], ["Ge", 0.7363, 0.7669, 0.0937], ["Ge", 0.122, 0.3825, 0.0438], ["Sn", 0.373, 0.1288, 0.0418], ["Ge", 0.128, 0.8731, 0.0463], ["Sn", 0.3907, 0.6248, 0.0356], ["Ge", 0.6384, 0.3685, 0.0457], ["Sn", 0.8869, 0.1325, 0.0396], ["Ge", 0.6141, 0.881, 0.0469], ["Sn", 0.856, 0.6405, 0.0465], ["Ge", 0.0388, 0.242, 0.9919], ["Ge", 0.2253, 0.009, 0.9985], ["Ge", 0.0094, 0.7452, 0.0024], ["Ge", 0.2082, 0.5326, 0.9979], ["Ge", 0.5319, 0.2369, 0.0005], ["Ge", 0.715, 0.0257, 0.0053], ["Ge", 0.5371, 0.7516, 0.9901], ["Ge", 0.7307, 0.475, 0.9867], ["Tb", 0.2996, 0.5559, 0.8961], ["Tb", 0.081, 0.1076, 0.9067], ["O", 0.9489, 0.0201, 0.9443], ["Tb", 0.6692, 0.0777, 0.6902], ["Tb", 0.7346, 0.9021, 0.7906], ["O", 0.5765, 0.1779, 0.6381], ["O", 0.6428, 0.1345, 0.4597], ["O", 0.207, 0.4673, 0.949], ["O", 0.4297, 0.538, 0.9552], ["O", 0.4189, 0.9003, 0.9042], ["O", 0.9107, 0.7606, 0.654], ["O", 0.7657, 0.3266, 0.4827], ["O", 0.2679, 0.1004, 0.5636], ["O", 0.9427, 0.805, 0.9571], ["O", 0.0026, 0.4861, 0.5036], ["O", 0.8685, 0.4637, 0.9679], ["P", 0.8554, 0.3217, 0.7818], ["P", 0.0884, 0.8324, 0.8496], ["O", 0.4658, 0.1641, 0.8891], ["Tb", 0.8224, 0.4504, 0.5312], ["O", 0.8774, 0.9174, 0.5639], ["O", 0.3556, 0.2037, 0.7553], ["O", 0.7761, 0.6261, 0.5489], ["O", 0.4105, 0.8914, 0.7666], ["O", 0.1247, 0.5085, 0.8757], ["O", 0.6357, 0.4708, 0.9426], ["Tb", 0.2539, 0.2814, 0.552], ["P", 0.9627, 0.9962, 0.5404], ["O", 0.1527, 0.2939, 0.7084], ["O", 0.8512, 0.2882, 0.7368], ["Tb", 0.3818, 0.6064, 0.6703], ["P", 0.347, 0.1622, 0.8653], ["O", 0.1043, 0.512, 0.7055], ["O", 0.3365, 0.6457, 0.5108], ["O", 0.9637, 0.3905, 0.7928], ["O", 0.9005, 0.3401, 0.5795], ["O", 0.1923, 0.4204, 0.7671], ["O", 0.223, 0.8932, 0.6199], ["O", 0.0351, 0.1383, 0.7628], ["O", 0.6411, 0.1223, 0.5563], ["P", 0.1875, 0.4196, 0.7195], ["Tb", 0.4592, 0.1025, 0.5912], ["O", 0.2961, 0.854, 0.4858], ["O", 0.3174, 0.2735, 0.8429], ["Tb", 0.1657, 0.5725, 0.5407], ["O", 0.2795, 0.5728, 0.8209], ["O", 0.1715, 0.69, 0.6497], ["O", 0.4803, 0.3236, 0.9578], ["O", 0.6786, 0.0422, 0.7561], ["O", 0.7968, 0.6048, 0.7869], ["O", 0.8242, 0.1475, 0.6537], ["O", 0.914, 0.595, 0.8515], ["O", 0.2851, 0.7381, 0.9204], ["Tb", 0.4738, 0.7909, 0.5254], ["P", 0.5983, 0.1668, 0.8722], ["O", 0.6529, 0.276, 0.8882], ["O", 0.0845, 0.6249, 0.9795], ["O", 0.3537, 0.7115, 0.6139], ["O", 0.096, 0.9342, 0.8781], ["O", 0.5474, 0.9392, 0.488], ["O", 0.2876, 0.4614, 0.5663], ["Tb", 0.2065, 0.2341, 0.7862], ["O", 0.4778, 0.5001, 0.8017], ["O", 0.6551, 0.0573, 0.8859], ["O", 0.1024, 0.282, 0.5995], ["O", 0.0574, 0.1454, 0.8371], ["O", 0.7012, 0.5495, 0.8537], ["O", 0.3295, 0.1713, 0.6376], ["O", 0.8661, 0.2019, 0.807], ["O", 0.0245, 0.2819, 0.9392], ["O", 0.0007, 0.6621, 0.7687], ["O", 0.8587, 0.5983, 0.7131], ["O", 0.4041, 0.6761, 0.7673], ["Tb", 0.4951, 0.0775, 0.7739], ["P", 0.8767, 0.9126, 0.9396], ["P", 0.338, 0.8494, 0.9367], ["O", 0.6643, 0.3788, 0.5588], ["O", 0.0381, 0.9325, 0.5056], ["P", 0.4036, 0.6039, 0.8093], ["O", 0.554, 0.3714, 0.699], ["O", 0.5178, 0.44, 0.4928], ["O", 0.8377, 0.883, 0.8972], ["P", 0.4618, 0.7876, 0.7439], ["Tb", 0.6023, 0.3977, 0.8374], ["O", 0.1391, 0.1106, 0.466], ["Tb", 0.8981, 0.9425, 0.6381], ["Tb", 0.1736, 0.0869, 0.6254], ["O", 0.3071, 0.4442, 0.7001], ["O", 0.7207, 0.6159, 0.0078], ["O", 0.7855, 0.8598, 0.4733], ["O", 0.7566, 0.7529, 0.8402], ["Tb", 0.7264, 0.737, 0.6819], ["O", 0.7431, 0.3717, 0.7954], ["O", 0.1707, 0.7414, 0.573], ["O", 0.202, 0.8159, 0.8267], ["O", 0.5813, 0.5843, 0.6841], ["O", 0.9145, 0.9948, 0.8061], ["Tb", 0.0784, 0.5359, 0.8127], ["P", 0.5882, 0.4588, 0.6666], ["O", 0.6593, 0.8142, 0.5523], ["O", 0.8294, 0.7853, 0.7459], ["Tb", 0.4758, 0.467, 0.564], ["P", 0.2306, 0.761, 0.6158], ["Tb", 0.0208, 0.4757, 0.9287], ["O", 0.6957, 0.6964, 0.6164], ["O", 0.4141, 0.7704, 0.7012], ["P", 0.9696, 0.1121, 0.8032], ["O", 0.7, 0.4281, 0.6452], ["O", 0.7311, 0.9167, 0.6663], ["P", 0.7938, 0.6265, 0.8366], ["P", 0.878, 0.6638, 0.7535], ["O", 0.1378, 0.1239, 0.9778], ["O", 0.135, 0.6404, 0.4726], ["O", 0.3526, 0.0656, 0.8319], ["O", 0.4435, 0.6842, 0.844], ["Tb", 0.2314, 0.9307, 0.5442], ["Tb", 0.5935, 0.261, 0.5142], ["O", 0.0422, 0.4979, 0.5956], ["O", 0.5787, 0.1876, 0.8258], ["O", 0.6221, 0.1261, 0.9791], ["O", 0.4125, 0.9226, 0.5626], ["O", 0.8904, 0.0856, 0.5185], ["Tb", 0.9978, 0.5993, 0.6605], ["O", 0.4715, 0.4394, 0.8919], ["O", 0.9689, 0.375, 0.6515], ["O", 0.4423, 0.2702, 0.5545], ["O", 0.6185, 0.6556, 0.4658], ["O", 0.239, 0.9376, 0.9482], ["O", 0.2381, 0.3195, 0.4886], ["O", 0.4947, 0.0872, 0.7089], ["Tb", 0.7227, 0.2577, 0.6108], ["O", 0.595, 0.7539, 0.9419], ["P", 0.0059, 0.3716, 0.6067], ["Tb", 0.412, 0.2424, 0.691], ["Tb", 0.7193, 0.9736, 0.5222], ["O", 0.5724, 0.9086, 0.8289], ["O", 0.2611, 0.1351, 0.8983], ["Tb", 0.9714, 0.2112, 0.6943], ["Tb", 0.6456, 0.8647, 0.8909], ["P", 0.5052, 0.4436, 0.9376], ["O", 0.593, 0.7864, 0.7445], ["O", 0.5602, 0.6361, 0.5597], ["O", 0.3992, 0.8377, 0.9787], ["O", 0.0348, 0.0517, 0.6663], ["O", 0.4844, 0.4656, 0.634], ["O", 0.0531, 0.0296, 0.5723], ["P", 0.6793, 0.6918, 0.5709], ["O", 0.7603, 0.9302, 0.9641], ["Tb", 0.3887, 0.8724, 0.8371]]}, "structure_after_r2scan": {"lattice_angstrom": [[11.592, 0.0, 0.0], [0.0, 11.592, 0.0], [0.0, 0.0, 32.683]], "sites_fractional": [["Ge", 0.0592, 0.9809, 0.4478], ["Ge", 0.2167, 0.2282, 0.4471], ["Ge", 0.0369, 0.5136, 0.4517], ["Ge", 0.2869, 0.6824, 0.4685], ["Ge", 0.5436, 0.0049, 0.4413], ["Ge", 0.7486, 0.2332, 0.4386], ["Ge", 0.5501, 0.5094, 0.4453], ["Ge", 0.7283, 0.7439, 0.4423], ["Ge", 0.1193, 0.3665, 0.4013], ["Sn", 0.3798, 0.125, 0.4048], ["Ge", 0.1638, 0.8412, 0.4004], ["Sn", 0.3864, 0.61, 0.4023], ["Ge", 0.6407, 0.3723, 0.3958], ["Sn", 0.899, 0.0994, 0.4049], ["Ge", 0.6306, 0.8686, 0.3931], ["Sn", 0.888, 0.6276, 0.4045], ["Ge", 0.9982, 0.2497, 0.3548], ["Ge", 0.2468, 0.9961, 0.3562], ["Ge", 0.0097, 0.7607, 0.3553], ["Ge", 0.2442, 0.4911, 0.3561], ["Ge", 0.5034, 0.2556, 0.3551], ["Ge", 0.7534, 0.9977, 0.3537], ["Ge", 0.4976, 0.7517, 0.3535], ["Ge", 0.7582, 0.5021, 0.3544], ["Ge", 0.125, 0.125, 0.3118], ["Ge", 0.375, 0.375, 0.3118], ["Ge", 0.125, 0.625, 0.3118], ["Ge", 0.375, 0.875, 0.3118], ["Ge", 0.625, 0.125, 0.3118], ["Ge", 0.875, 0.375, 0.3118], ["Ge", 0.625, 0.625, 0.3118], ["Ge", 0.875, 0.875, 0.3118], ["Ge", 0.0041, 0.9959, 0.2689], ["Ge", 0.2459, 0.2541, 0.2689], ["Ge", 0.0041, 0.4959, 0.2689], ["Ge", 0.2459, 0.7541, 0.2689], ["Ge", 0.5041, 0.9959, 0.2689], ["Ge", 0.7459, 0.2541, 0.2689], ["Ge", 0.5041, 0.4959, 0.2689], ["Ge", 0.7459, 0.7541, 0.2689], ["Ge", 0.125, 0.375, 0.2231], ["Sn", 0.375, 0.125, 0.2231], ["Ge", 0.125, 0.875, 0.2231], ["Sn", 0.375, 0.625, 0.2231], ["Ge", 0.625, 0.375, 0.2231], ["Sn", 0.875, 0.125, 0.2231], ["Ge", 0.625, 0.875, 0.2231], ["Sn", 0.875, 0.625, 0.2231], ["Ge", 0.0041, 0.2541, 0.1773], ["Ge", 0.2459, 0.9959, 0.1773], ["Ge", 0.0041, 0.7541, 0.1773], ["Ge", 0.2459, 0.4959, 0.1773], ["Ge", 0.5041, 0.2541, 0.1773], ["Ge", 0.7459, 0.9959, 0.1773], ["Ge", 0.5041, 0.7541, 0.1773], ["Ge", 0.7459, 0.4959, 0.1773], ["Ge", 0.125, 0.125, 0.1345], ["Ge", 0.375, 0.375, 0.1345], ["Ge", 0.125, 0.625, 0.1345], ["Ge", 0.375, 0.875, 0.1345], ["Ge", 0.625, 0.125, 0.1345], ["Ge", 0.875, 0.375, 0.1345], ["Ge", 0.625, 0.625, 0.1345], ["Ge", 0.875, 0.875, 0.1345], ["Ge", 0.0055, 0.9936, 0.0907], ["Ge", 0.246, 0.2552, 0.0901], ["Ge", 0.9928, 0.496, 0.0897], ["Ge", 0.2601, 0.7453, 0.0893], ["Ge", 0.4938, 0.0008, 0.0926], ["Ge", 0.758, 0.2473, 0.0926], ["Ge", 0.5065, 0.4908, 0.0882], ["Ge", 0.7401, 0.7627, 0.0947], ["Ge", 0.1206, 0.3761, 0.0459], ["Sn", 0.3732, 0.1249, 0.0415], ["Ge", 0.1291, 0.8678, 0.0476], ["Sn", 0.3927, 0.6227, 0.036], ["Ge", 0.6397, 0.3628, 0.0474], ["Sn", 0.8902, 0.1324, 0.0422], ["Ge", 0.615, 0.8781, 0.051], ["Sn", 0.8572, 0.6381, 0.0461], ["Ge", 0.04, 0.2359, 0.9936], ["Ge", 0.2236, 0.0034, 0.0006], ["Ge", 0.0155, 0.7357, 0.0035], ["Ge", 0.2145, 0.5199, 0.0021], ["Ge", 0.5417, 0.2232, 0.0027], ["Ge", 0.724, 0.0157, 0.0117], ["Ge", 0.5342, 0.7594, 0.9944], ["Ge", 0.7341, 0.4685, 0.9908], ["Tb", 0.3086, 0.5518, 0.9021], ["Tb", 0.078, 0.0963, 0.9066], ["O", 0.9487, 0.005, 0.9444], ["Tb", 0.6508, 0.0678, 0.6889], ["Tb", 0.7217, 0.8973, 0.7895], ["O", 0.555, 0.1756, 0.6391], ["O", 0.6444, 0.1222, 0.4609], ["O", 0.214, 0.4537, 0.9536], ["O", 0.441, 0.5187, 0.9615], ["O", 0.4084, 0.8874, 0.9035], ["O", 0.9035, 0.7548, 0.6562], ["O", 0.7592, 0.3184, 0.4833], ["O", 0.2583, 0.096, 0.5627], ["O", 0.9615, 0.7903, 0.9553], ["O", 0.994, 0.4783, 0.5024], ["O", 0.8759, 0.4613, 0.9752], ["P", 0.8819, 0.321, 0.7914], ["P", 0.0737, 0.8155, 0.8537], ["O", 0.4609, 0.1541, 0.8875], ["Tb", 0.8124, 0.4461, 0.5309], ["O", 0.8728, 0.91, 0.5619], ["O", 0.3411, 0.2051, 0.7543], ["O", 0.7713, 0.6253, 0.5484], ["O", 0.3916, 0.8912, 0.7641], ["O", 0.1294, 0.5206, 0.8812], ["O", 0.6461, 0.4543, 0.9452], ["Tb", 0.2387, 0.2774, 0.5532], ["P", 0.9556, 0.9876, 0.5369], ["O", 0.1311, 0.2993, 0.7133], ["O", 0.8737, 0.3115, 0.7454], ["Tb", 0.3622, 0.5949, 0.6644], ["P", 0.3395, 0.1487, 0.8649], ["O", 0.101, 0.5195, 0.7045], ["O", 0.3423, 0.6197, 0.5154], ["O", 0.9995, 0.3686, 0.8057], ["O", 0.8821, 0.33, 0.5804], ["O", 0.1958, 0.4349, 0.7661], ["O", 0.2034, 0.8881, 0.6191], ["O", 0.0288, 0.1232, 0.7624], ["O", 0.6298, 0.1211, 0.5577], ["P", 0.1786, 0.4231, 0.7192], ["Tb", 0.4441, 0.0999, 0.5894], ["O", 0.2955, 0.8255, 0.4876], ["O", 0.3067, 0.2582, 0.8424], ["Tb", 0.1504, 0.5642, 0.5414], ["O", 0.3009, 0.5436, 0.828], ["O", 0.1591, 0.678, 0.6434], ["O", 0.4916, 0.305, 0.959], ["O", 0.6623, 0.0391, 0.7555], ["O", 0.788, 0.6004, 0.7887], ["O", 0.8, 0.1594, 0.6586], ["O", 0.9173, 0.5945, 0.8509], ["O", 0.2912, 0.726, 0.9328], ["Tb", 0.4669, 0.7859, 0.5275], ["P", 0.5922, 0.152, 0.8701], ["O", 0.6538, 0.2532, 0.8895], ["O", 0.0931, 0.6132, 0.9838], ["O", 0.3434, 0.7161, 0.6112], ["O", 0.1168, 0.9202, 0.8766], ["O", 0.5374, 0.9338, 0.4886], ["O", 0.2697, 0.4569, 0.5712], ["Tb", 0.189, 0.2426, 0.7849], ["O", 0.5072, 0.5112, 0.8053], ["O", 0.6429, 0.0364, 0.8806], ["O", 0.0842, 0.2742, 0.6001], ["O", 0.057, 0.1226, 0.837], ["O", 0.705, 0.5548, 0.8594], ["O", 0.3116, 0.1713, 0.6359], ["O", 0.8707, 0.1918, 0.8094], ["O", 0.0241, 0.2738, 0.9411], ["O", 0.9913, 0.6539, 0.7698], ["O", 0.8484, 0.5902, 0.7144], ["O", 0.403, 0.6954, 0.7851], ["Tb", 0.4753, 0.0749, 0.7726], ["P", 0.8788, 0.895, 0.9453], ["P", 0.3384, 0.8463, 0.9404], ["O", 0.65, 0.3779, 0.5567], ["O", 0.0292, 0.9225, 0.5021], ["P", 0.4187, 0.596, 0.819], ["O", 0.5427, 0.3736, 0.6957], ["O", 0.5092, 0.4315, 0.4889], ["O", 0.8161, 0.8684, 0.9066], ["P", 0.4439, 0.7799, 0.7466], ["Tb", 0.6184, 0.3923, 0.8426], ["O", 0.1489, 0.0958, 0.4673], ["Tb", 0.8872, 0.9293, 0.6362], ["Tb", 0.1579, 0.0794, 0.6243], ["O", 0.2946, 0.4333, 0.6961], ["O", 0.7162, 0.61, 0.0107], ["O", 0.7755, 0.8507, 0.475], ["O", 0.7603, 0.7534, 0.8407], ["Tb", 0.7151, 0.728, 0.6827], ["O", 0.7799, 0.3785, 0.8106], ["O", 0.1622, 0.7416, 0.5685], ["O", 0.1781, 0.755, 0.8336], ["O", 0.5649, 0.5855, 0.68], ["O", 0.904, 0.9829, 0.806], ["Tb", 0.0938, 0.5483, 0.8165], ["P", 0.5752, 0.46, 0.6627], ["O", 0.6531, 0.8134, 0.5545], ["O", 0.818, 0.7774, 0.7467], ["Tb", 0.4564, 0.4717, 0.5565], ["P", 0.2177, 0.7582, 0.612], ["Tb", 0.0283, 0.4683, 0.9329], ["O", 0.6987, 0.6932, 0.6166], ["O", 0.3797, 0.7326, 0.7103], ["P", 0.9673, 0.0957, 0.8031], ["O", 0.6897, 0.4317, 0.6428], ["O", 0.7213, 0.9087, 0.6656], ["P", 0.7958, 0.6259, 0.8379], ["P", 0.8692, 0.6564, 0.7544], ["O", 0.1346, 0.1162, 0.9801], ["O", 0.1424, 0.6194, 0.4722], ["O", 0.3457, 0.0489, 0.8331], ["O", 0.4441, 0.669, 0.8579], ["Tb", 0.2204, 0.9288, 0.5395], ["Tb", 0.5824, 0.2567, 0.5126], ["O", 0.0219, 0.4896, 0.5935], ["O", 0.5742, 0.1835, 0.8245], ["O", 0.6323, 0.111, 0.9826], ["O", 0.3996, 0.9197, 0.5626], ["O", 0.8822, 0.0775, 0.5158], ["Tb", 0.9849, 0.5893, 0.6592], ["O", 0.4805, 0.4293, 0.8955], ["O", 0.956, 0.373, 0.6518], ["O", 0.4281, 0.2691, 0.5522], ["O", 0.6246, 0.6395, 0.4646], ["O", 0.236, 0.9318, 0.9507], ["O", 0.2226, 0.3178, 0.4895], ["O", 0.4738, 0.0771, 0.7076], ["Tb", 0.7016, 0.2563, 0.6105], ["O", 0.5939, 0.7533, 0.9467], ["P", 0.9883, 0.3638, 0.6064], ["Tb", 0.4024, 0.24, 0.6883], ["Tb", 0.71, 0.9716, 0.5216], ["O", 0.5553, 0.8838, 0.8267], ["O", 0.259, 0.1246, 0.9001], ["Tb", 0.9526, 0.2106, 0.6952], ["Tb", 0.6315, 0.8413, 0.8888], ["P", 0.5148, 0.4281, 0.9409], ["O", 0.5738, 0.7833, 0.7416], ["O", 0.5568, 0.6334, 0.562], ["O", 0.4082, 0.8567, 0.981], ["O", 0.0126, 0.0504, 0.6644], ["O", 0.4735, 0.4619, 0.6297], ["O", 0.0474, 0.0245, 0.5677], ["P", 0.6762, 0.6895, 0.5714], ["O", 0.7908, 0.9012, 0.9815], ["Tb", 0.373, 0.8545, 0.8354]]}, "definitions": "The barrier for holes is the channel's valence edge less the insulator's, and that for electrons is the insulator's conduction edge less the channel's. By our own rule, the glass's valence edge passes over one filled level for every 20 anions, which in oxides usually puts it 0.2 to 0.7 eV under the highest, and with nitrogen can put it further. Its conduction edge passes over up to as many empty levels that are spread over fewer than ten atoms.", "notes_on_the_results": {"caveats": ["The channel has next to no gap in this calculation, and any that the real one has would lower the barrier for electrons."]}, "run_times": ["r²SCAN and HSE06 on the channel's crystal in our DFT code (8 atoms): 55 s on 16 vCPUs (Intel Xeon).", "melt, quench and vibrations of the glass with PET-MAD, 6 runs (104 atoms): 1,727 to 1,852 s each on 4 vCPUs (AMD EPYC).", "r²SCAN relaxation of the glass in our DFT code, 6 runs (104 atoms): 229 to 888 s each on 16 vCPUs (AMD EPYC, Intel Xeon).", "levels of the glass in our DFT code, once with HSE06 and twice with dielectric-dependent PBE0, 6 runs (104 atoms): 313 to 579 s each on 16 vCPUs (Intel Xeon).", "melt and quench of the insulator on the channel with PET-MAD, 10 runs (237 atoms): 518 to 1,222 s each on 16 vCPUs (AMD EPYC, Intel Xeon).", "r²SCAN relaxation of the stack in our DFT code, 10 runs (237 atoms): 330 to 985 s each on 16 vCPUs (AMD EPYC, Intel Xeon)."]}